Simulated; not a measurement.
{"film": "amorphous Ga–Zn oxide (Ga:Zn = 1:1)", "defect": "one added H", "method": "Plane-wave PAW DFT in VASP 6.6.1, with the potentials In_d, Ga_d_GW, Zn, O and H, at 450 eV, in a periodic amorphous cell of about 72 metal atoms, made self-consistent at the one k-point (¼, ¼, ¼). Each run begins with a rough one in PBEsol, which in a charged cell gives a BRMIX warning, as it starts from neutral atoms. Every run is a single point at a structure that r²SCAN relaxed in our DFT code, in a cell that a learned potential had quenched. A defect's structure is a minimum from a search about one site. It needn't be the lowest there, nor its charge the stable one. The cell has one defect for about 100 O, and a uniform background cancels any charge. Its O are matched to the perfect film's by the least movement, which also names any vacant site, and a distance from the defect is from the nearest of that site and its H. r²SCAN and LAK are meta-GGAs, and HSE06 is a screened hybrid. A quadrupole coupling, as NMR sees it, is C_Q = eQV_zz/h, where V_zz is the largest principal value in size of the electric field gradient at the nucleus, with the atoms at rest and no spin. η is that tensor's asymmetry, from 0 to 1, and near 1 the sign of C_Q means little. Q is 2.85783 for ²H, −25.58 for ¹⁷O, 772 for ¹¹⁵In, 107 for ⁷¹Ga and 122 for ⁶⁷Zn, in mb (Pyykkö, Mol. Phys. 116, 1328, 2018), the last good to 8%. The cores are frozen, so their polarisation is left out. The atoms described are any H, any hydroxyl's O, the nearest metal to any H on metal and, where electrons are trapped, the nearby metal or pair of metals whose spheres gain most s electrons in r²SCAN. Beside an H, those must also match the metals that hold the electrons in our DFT code. If that leaves no O or no metal, the most changed one is added, which is that within 4 Å whose 1s level the defect moves most, up or down. In, Ga and Zn count as bonded to O within 2.65, 2.35 and 2.5 Å, and to H within 2.45, 2.2 and 2.25, and H to O within 1.3.", "film's_making": "The film is modelled by 8 cubic, periodic and stoichiometric cells of 162 atoms, with no surface and no hydrogen of their own. A learned potential cooled each from a melt, at 10 K/ps from 1,900 to 700 K, at no pressure. r²SCAN relaxed the cells to zero pressure, though a cube keeps a shear stress of about 1 GPa, and aged them: it put a vacancy (neutral, and +2) or a proton at each O, or a hydride beside each metal atom, relaxed, undid that and relaxed again, and kept any form that was over 0.04 eV lower with no O–O or metal–metal bond. A wider search can still find lower ones. A sputtered or ALD film isn't made so, and its structure may differ.", "known_errors": "Against PySCF's r²SCAN with all electrons in 11 small molecules, the gradients at In, Ga and Zn were on average 10 to 12% too small with the usual potentials, and 2 to 4% with semicore ones, which free the next s and p shells. With either they were about 4% too small at O, and 3% too large at H. In four cells of amorphous InGaZnO₄, semicore potentials raised In's by 10%, Ga's by 9% and Zn's by 4%. No value here is corrected for that. In five defects' cells with the usual potentials, a cutoff of 600 eV or four k-points moved an element's in r²SCAN by under 1% on average. No larger cell was tried, and no second code has repeated a film.", "lab_check": "Against seven measured couplings of Zn, Ga and O in crystalline oxides and hydroxides, r²SCAN's median miss was 20%, which misses our bar of 15%, LAK's 20% and HSE06's 18%. r²SCAN's were 20 to 26% too small at three Ga, 43% at the one Zn, and up to 17% too large at three O. With semicore potentials, which we tried afterwards, its median miss was 18%. We found none at In or H, or in a film.", "series": "Quadrupole couplings: added H atoms in amorphous Ga–Zn oxide (Ga:Zn = 1:1)", "cell": {"name": "cell 1, site 151", "atoms_with_no_defect": "Ga36 Zn36 O90", "side_Å": 12.61, "film's_density_g/cm³": 5.17}, "charge": "−1", "hydrogen_is": "H on metal", "atoms_within_4_Å_of_the_defect_or_described_below,_by_their_numbers_in_this_cell,_xyz_in_Å": "H 162: 0.00 0.00 0.00; Zn 50: 0.03 -1.17 1.17; Zn 45: 0.62 1.70 0.54; Ga 15: 1.42 -0.75 -1.79; O 151: 1.73 1.03 -1.56; O 134: -2.58 0.71 -0.23; O 158: -0.23 1.41 2.30; O 119: -0.15 -1.56 -2.27; O 152: 1.72 -0.67 2.05; O 132: 2.55 -1.38 -0.49; O 125: -1.73 -1.75 1.86; O 77: 0.08 3.14 -0.67; Ga 27: -2.33 0.92 -2.07; Zn 41: -3.05 -0.98 0.56; Ga 29: 0.58 2.35 -2.22; Zn 59: 3.18 -0.02 0.89; O 127: 0.50 -3.16 0.97; O 107: -0.78 1.40 -2.98; O 130: 2.59 2.02 1.06; Ga 24: 1.12 0.45 3.35; Ga 31: 2.25 -3.00 0.31; Zn 39: -1.96 -2.24 -2.33; O 99: -2.87 -2.57 -0.60; Ga 2: -1.84 1.68 3.05; Zn 46: -1.43 -3.70 0.30", "about_this_form": ["This form came from a search for H on metal, which usually isn't the lowest at this charge: in r²SCAN a hydroxyl beside a metal–metal bond is often lower."], "nuclei": [{"nucleus": "²H of atom 162", "is": "an H on metal", "neighbours_(and_how_many_O_each_metal_has)": "Zn at 1.65 Å (3 O), Zn at 1.89 Å (4 O); nearest O at 2.54 and 2.69 Å", "C_Q_MHz": {"r²SCAN": 0.046, "LAK": 0.047, "HSE06": 0.048}, "η": {"r²SCAN": 0.46, "LAK": 0.46, "HSE06": 0.47}}, {"nucleus": "¹⁷O of atom 152", "is": "the most changed O within 4 Å", "neighbours_(and_how_many_O_each_metal_has)": "Ga at 1.82 Å (4 O), Zn at 1.97 Å (3 O), Zn at 1.98 Å (4 O)", "from_the_defect_Å": 2.76, "in_the_perfect_film": "Ga at 1.83 Å (4 O), Zn at 1.92 Å (4 O), Zn at 1.97 Å (4 O)", "moved_from_there_Å": 0.64, "in_the_perfect_film_in_r²SCAN": {"C_Q_MHz": 4.06, "η": 0.31}, "C_Q_MHz": {"r²SCAN": 3.96, "LAK": 3.84, "HSE06": 4.04}, "η": {"r²SCAN": 0.43, "LAK": 0.43, "HSE06": 0.46}}, {"nucleus": "⁶⁷Zn of atom 50", "is": "the nearest metal to an H on metal", "neighbours": "O at 1.97, 1.98 and 2.06 Å; H at 1.65 Å; nearest metal Ga at 2.93 Å", "from_the_defect_Å": 1.65, "in_the_perfect_film": "O at 1.92, 1.95, 2.00 and 2.08 Å; nearest metal Zn at 2.78 Å", "moved_from_there_Å": 1.06, "in_the_perfect_film_in_r²SCAN": {"C_Q_MHz": 20.4, "η": 0.82}, "C_Q_MHz": {"r²SCAN": 25.6, "LAK": 26.2, "HSE06": 26.2}, "η": {"r²SCAN": 0.28, "LAK": 0.28, "HSE06": 0.3}}], "other_atoms_within_4_Å": {"columns": "the atom (and its neighbours), its distance from the defect in Å, C_Q in MHz in the perfect film in r²SCAN, the same here in r²SCAN, LAK and HSE06, and η here in r²SCAN", "rows": ["Zn 45 (4 O and 1 H, was 4 O) 1.89 35.8 -16.2 -16.3 -16.6 0.81", "Ga 15 (4 O) 2.41 -16.4 -16.2 -16.4 -17.0 0.83", "O 151 (Ga2Zn2) 2.54 2.09 2.68 2.54 2.83 0.85", "O 134 (Ga2Zn) 2.69 4.23 4.58 4.29 4.73 0.30", "O 158 (Ga2Zn) 2.71 5.25 5.28 4.94 5.42 0.80", "O 119 (Ga2Zn) 2.76 5.17 4.90 4.58 5.12 0.72", "O 132 (Ga2Zn) 2.94 4.92 4.85 4.55 4.99 0.20", "O 125 (GaZn2) 3.09 3.68 -3.24 -3.02 -3.43 0.88", "O 77 (GaZn2) 3.21 4.80 5.01 4.67 5.22 0.12", "Ga 27 (4 O) 3.25 20.5 22.0 21.9 22.7 0.37", "Zn 41 (4 O) 3.25 -15.4 -14.3 -14.5 -14.9 0.55", "Ga 29 (4 O) 3.28 18.9 17.7 17.6 18.4 0.18", "Zn 59 (4 O) 3.30 29.1 -21.9 -22.2 -22.5 0.96", "O 127 (GaZn3) 3.34 -3.63 4.06 3.90 4.14 0.63", "O 107 (Ga2Zn) 3.38 4.86 4.87 4.59 5.00 0.79", "O 130 (GaZn3) 3.45 -2.12 -2.86 -2.73 -3.01 0.33", "Ga 24 (4 O) 3.56 23.5 27.0 27.4 27.9 0.37", "Ga 31 (4 O) 3.76 -14.0 13.5 13.4 13.9 0.92", "Zn 39 (5 O) 3.78 15.8 14.9 -15.2 -15.5 0.99", "O 99 (Zn4) 3.90 1.50 1.41 1.33 1.45 0.70", "Ga 2 (4 O) 3.94 -19.3 -20.2 -20.3 -21.2 0.80", "Zn 46 (4 O) 3.98 7.2 5.3 5.4 5.3 0.65"]}, "run_times": ["r²SCAN ground state, with core levels and field gradients, in VASP, 2 runs (162 to 163 atoms): 574 to 800 s each on 16 vCPUs (AMD EPYC, Intel Xeon).", "LAK ground state, with core levels and field gradients, in VASP (163 atoms): 698 s on 16 vCPUs (AMD EPYC).", "HSE06 ground state, with core levels and field gradients, in VASP (163 atoms): 2,886 s on 16 vCPUs (Intel Xeon)."]}